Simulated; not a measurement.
{"formula": "LaGdOs2P2O2", "space_group": "P4mm", "property": "plasma frequency and Fermi velocity", "method": {"name": "r²SCAN", "program": "The DFT code and BoltzTraP2 26.3.1", "known_error": "In our tests on 28 metals, its plasma frequencies missed the measured ones by 13% in the median and were mostly too high, most of all in the magnets Fe and FeSn, at 1.7 and 2.6 times the measured."}, "notes": ["BoltzTraP2 interpolated the bands from 9216 irreducible k-points. The sums over the Fermi surface are at 300 K, without spin–orbit coupling. The plasma frequency is Drude's, unscreened. All electrons are taken to have one mean free path λ, which isn't calculated. Correlations that make electrons heavier are left out.", "These are the figures of the magnetic order that is given, and can change much with that order.", "The remaining notes are on the crystal's structure and ground state.", "r²SCAN can choose the wrong magnetic order in a metal."], "caution": "Some of these results are doubtful; see the notes after them.", "values": {"plasma_frequency_eV": 2.75, "rms_fermi_velocity_1e5_m_per_s": 5.08, "resistivity_times_mean_free_path_1e-16_ohm_m2": 35.2, "lowest_plasma_frequency_eV": 0.33, "highest_plasma_frequency_eV": 3.36, "resistivity_times_mean_free_path_along_best_axis_1e-16_ohm_m2": 23.6, "resistivity_times_mean_free_path_along_worst_axis_1e-16_ohm_m2": null}, "structure": {"cell": {"a": 4.024, "c": 8.277}, "sites": [["La", "1a", 0, 0, 0], ["Gd", "1b", 0.5, 0.5, 0.2822], ["Os", "2c", 0.5, 0, 0.6351], ["P", "1a", 0, 0, 0.4931], ["P", "1b", 0.5, 0.5, 0.7802], ["O", "2c", 0.5, 0, 0.1514]], "relaxed_in": "r²SCAN", "starting_structure": "a calculated one from the Open Quantum Materials Database"}, "ground_state": {"method": "r²SCAN", "program": "dft", "energy_above_hull_meV_per_atom": 3, "magnetic_order": "antiferromagnetic", "kind_of_order_is_decided_in_this_method": false}, "notes_on_the_results": {"notes": ["The plasma frequency is 3.36 eV in the ab plane and 0.33 along c, with a root mean square of 2.75. On their own k-mesh, these sums have 0.19 states per eV and atom at the Fermi level.", "The resistivity times λ is 23.6 × 10⁻¹⁶ Ω m² in the ab plane and 2000 along c, with a harmonic mean of 35.2. A product of over 999 isn't given as a value, since it is only rough, and the k-mesh's noise can make it far too low.", "These figures aren't quite converged: between the two densest k-meshes that were used, the lowest, the middle and the highest plasma frequency differ by 0.00, 0.10 and 0.10 eV, and their root mean square by 3%.", "The remaining notes are on the crystal's structure and ground state.", "The magnetic order is undecided, since the lowest states are too close to rank with confidence.", "The ground state's bands, in r²SCAN, touch or overlap only slightly, and that functional can close a real gap."]}, "run_times": {"this_property": ["r²SCAN single point with band energies, 38 runs (16 atoms, 360 k-points, spin-polarised): from 28 s (bands at 90 k-points) to 5.6 min (bands at 476 k-points) on 16 vCPUs, summing to 74 min.", "BoltzTraP2, band interpolation and Boltzmann transport, 5 runs (16 atoms, 12 bands): from 4 s (205 irreducible k-points) to 13 s (1,248 irreducible k-points) on 4 vCPUs, summing to 34 s.", "BoltzTraP2, band interpolation and Boltzmann transport, 2 runs (16 atoms, 12 bands): 67 s (3,332 irreducible k-points) and 6.7 min (9,216 irreducible k-points) on 32 vCPUs (Intel Xeon).", "Together these used 24 vCPU-hours."]}}